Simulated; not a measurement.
{"property": "adsorption energy", "adsorbate": "MeSO3H", "adsorbate_name": "methanesulfonic acid", "adsorbate_formula": "CH4O3S", "surface": "Ru(0001), with a full layer of H in fcc hollows", "series": ["Adsorption of MeSO3H on Ru(0001), changing how the surface is ended"], "definition": "The energy of the slab with one adsorbate, less those of the relaxed clean slab and the free adsorbate, so that a negative one means binding. It has no zero-point, thermal or spin–orbit term.", "method": "Plane-wave PAW DFT, with a dipole correction and Gaussian smearing of 0.2 eV, extrapolated to none. r²SCAN+rVV10 relaxed the slabs at a cutoff of 570 eV with a shifted 2×2 mesh, and their energies are single points with a shifted 3×3 mesh. rev-vdW-DF2 and vdW-DF2 each relaxed the lowest structure and its references again, with no search of its own (so a looser form may be lower in it) and with the slab scaled to its own lattice, at 510 eV (570 for vdW-DF2). The free adsorbate is in a box, at Γ with 0.01 eV of smearing, relaxed from a conformer that the learned potential OrbMol chose. The DFT code's cutoffs are the middle of a smooth edge, and its single points have its search for lower electronic states. The slab's runs have no spin.", "slab": "The slab was cut from the bulk crystal, with 4 atomic layers. The lowest 2 are held at the bulk's places. Its cell has 64 Ru and 16 H, and one adsorbate on one side, which is 0.99 per nm².", "search": "The learned potential PET-MAD with D3 and another learned potential proposed poses from 240 starts and 48 further moves. DFT took a few steps in 10 trials, and went on to relax 4. The search was for the whole molecule, and didn't look for its reactions, whose products may lie much lower. Starts were put in contact, so a barrier may lie between the gas and a structure here.", "known_errors": "This sort of face wasn't checked against measurements. On others r²SCAN+rVV10 mostly bound small adsorbates too strongly, with mean errors of 23% for atoms, radicals and CO on bare metals, 31% for other molecules there and 41% on bare conducting compounds. Against the RPA on its own structures, on Cu, Ru, Mo and TiN, r²SCAN+rVV10 bound molecules more strongly by 0.42 eV on average (44%, in 38 cases), and atoms and radicals by 0.45 eV (12%, in 17). rev-vdW-DF2 did so by 21% and 13%. In 70 random cases, two searches that were at least as thorough as this one differed by over 0.05 eV in five (by up to 1.2 eV, or about 50%), and in a sixth only one of them found a minimum with the molecule whole. So a lower structure is missed in a few per cent or more. In 25 cases, 1.3 to 2 times the area moved the energy by 0.02 eV on average (1%), and 0.19 at most. On ten metallic faces two more held layers moved CO's and O's energies by 0.06 eV on average (2%), and by 0.13 at most.", "adsorption_energy_eV": {"r²SCAN+rVV10": -0.45, "rev-vdW-DF2": -0.36, "vdW-DF2": -0.35}, "agreement": "The 3 functionals agree on the sign. They span 0.10 eV, or 22% of r²SCAN+rVV10's value.", "in_r²SCAN+rVV10": {"geometry": {"about": "A bond here is a distance within 0.4 Å of the sum of two covalent radii, or 0.3 Å with H.", "binding": "No atom of it is within bonding distance of the surface, and it has no ordinary hydrogen bond.", "pair_that_comes_nearest_to_a_bond_ang": {"adsorbate H to surface Ru": 2.72}, "height_of_its_lowest_O_over_the_outermost_Ru_ang": 3.18, "its_most_changed_bonds_free_and_adsorbed_ang": {"S–O": [[1.607, 1.596], [1.432, 1.439], [1.424, 1.422]], "O–H": [[0.967, 0.977]]}, "largest_move_in_the_slab_but_for_H_ang": {"Ru": 0.01}, "shortest_distance_to_its_periodic_images_ang": 7.5}, "parts_of_the_energy_eV": {"straining_the_slab": 0.01, "straining_the_adsorbate": 0.02, "joining_the_two_in_those_shapes": -0.48}, "rVV10's_term_within_the_whole_eV": -0.29, "bader_charges_e": {"net_on_the_adsorbate's_atoms": -0.05}, "dipole_of_the_free_adsorbate_debye": 3.8, "work_function_clean_and_covered_eV": [5.08, 5.69], "d_band_centre_of_the_clean_site_from_the_fermi_level_eV": {"Ru": -1.82}, "structure": {"about": "In Å, from the slab's nearest atom, with z along the outward normal.", "cell_ang": [[10.788, 0.0, 0.0], [-5.394, 9.343, 0.0], [0.0, 0.0, 28.0]], "adsorbate": ["C 2.64 -1.14 3.19", "S 1.17 -0.17 3.16", "O 0.81 0.17 4.50", "O 1.31 0.86 2.16", "O 0.07 -1.21 2.66", "H 2.49 -1.97 3.87", "H 3.44 -0.50 3.53", "H 2.84 -1.50 2.18", "H 0.03 -1.20 1.69"], "nearest_atoms_of_the_slab": ["H 0.00 0.00 0.00", "H -1.29 -2.29 0.02", "H 1.37 -2.28 0.02", "H 4.08 -2.30 0.02", "H 2.77 0.02 0.01", "H 1.39 2.41 0.01", "Ru 0.03 -1.52 -1.01", "Ru 1.39 0.82 -1.02", "Ru 2.74 -1.52 -1.02", "H -2.66 0.04 0.02", "Ru -1.32 0.82 -1.02", "H -1.30 2.37 0.02", "H 5.43 0.04 0.02", "H 2.73 -4.63 0.02", "H 4.08 2.37 0.02", "H 0.04 -4.64 0.02", "Ru -2.66 -1.52 -1.02"]}}, "as_the_other_functionals_relaxed_it": {"rev-vdW-DF2": {"lattice_longer_by_percent": 0.5, "distance_from_its_H_to_Ru_ang": 2.75}, "vdW-DF2": {"lattice_longer_by_percent": 3.6, "distance_from_its_O_to_Ru_ang": 3.45}}, "orbital_levels_from_the_vacuum_eV": {"about": "An empty level within 1.2 eV of the vacuum is left out.", "r²SCAN+rVV10": {"free_adsorbate": {"highest_filled": -7.95}}}, "runs_below": "They are those on the slab with its adsorbate, and any that ran out of memory. The references' had like inputs, and are left out with their warnings. The first steps were stopped after six on purpose, which the DFT code can call a failure.", "run_times": ["relaxations with a learned potential, and not DFT (89 atoms): 28 s on one shared H100.", "search for poses with the learned potential PET-MAD-S 1.6.0 and D3 (89 atoms): 1,036 s on 16 vCPUs (AMD EPYC).", "r²SCAN+rVV10 first steps from several poses in the DFT code, 3 runs (89 atoms): 962 to 1,545 s each on 8 vCPUs (AMD EPYC, Intel Xeon).", "r²SCAN+rVV10 relaxation, 4 runs (89 atoms): 100 to 333 s each on 8 vCPUs (AMD EPYC, Intel Xeon).", "r²SCAN+rVV10 single point, 2 runs (89 atoms): 1,035 to 1,082 s each on 8 vCPUs (Intel Xeon).", "rev-vdW-DF2 relaxation (89 atoms): 601 s on 8 vCPUs (Intel Xeon).", "rev-vdW-DF2 single point (89 atoms): 97 s on 8 vCPUs (AMD EPYC).", "vdW-DF2 relaxation (89 atoms): 899 s on 8 vCPUs (AMD EPYC).", "vdW-DF2 single point (89 atoms): 116 s on 8 vCPUs (AMD EPYC)."]}